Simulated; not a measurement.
{"series": "Pt(CH3)2(CO)2* → Pt(CH3)(CO)2* + CH3* on PtSi(011)", "what_changes": "the layer that covers the face", "about": "These values are gathered from the members' own records, and the series may have further members that aren't given here. A pair of members is compared in the methods that have both. The methods disagree on it if two put it in opposite orders, each by more than any stated margin, and it's otherwise too close to tell if one is within that margin. Signs are counted likewise. A percentage is null where the mean size is within the margin. Agreement between methods doesn't show that they're right.", "quantities": [{"quantity": "the top above the free molecule, in eV", "methods_and_checks": ["Plane-wave PAW DFT. rev-vdW-DF2 made the structures and vibrations, from starts that learned potentials proposed, and r²SCAN+rVV10, optB88-vdW and RPBE are single points on those structures. optB88-vdW is close kin to rev-vdW-DF2, so their agreement shows little. RPBE has no dispersion, so it binds large fragments too weakly, to the slab and to each other. A star marks what is adsorbed. Energies are electronic, with no zero-point energy unless they say so. PET-MAD ran with D3 dispersion. A covered cell keeps its whole layer, and no barrier to getting through that is counted. Against 15 barriers of small molecules on Ru, Rh, Ir and NiAl, derived from measurements (three are those of functionals that match molecular beams, one of them RPBE), the mean absolute error was 0.41 eV (46% of the mean size) in rev-vdW-DF2, 0.50 (55%) in r²SCAN+rVV10, 0.35 (39%) in optB88-vdW and 0.16 (18%) in RPBE. On average rev-vdW-DF2 put the 7 from the gas 0.56 eV (77%) too low, the 5 splittings on the surface 0.29 eV (31%) too low and the 3 recombinations 0.28 eV (22%) too high. In rev-vdW-DF2, 29 differences between them of over 0.2 eV (0.87 on average) were 58% off, and 86% had the right sign. So rev-vdW-DF2 missed our pass mark (0.2 eV and 25%, with differences under 50% off and 85% right in sign). RPBE met it. Trends between faces are barely tested. No measured case had a halogen, a precursor or a large ligand, or was on Mo or a silicide. That check is of clean faces. Among spectators only two values were checked, water's binding among O on Ru and CO's barrier to burning among O on Rh (with 0.44 of a layer, against the measured 0.5), and the mean absolute error was 0.18 eV (20% of the mean size) in rev-vdW-DF2, 0.33 (37%) in r²SCAN+rVV10, 0.18 (21%) in optB88-vdW and 0.27 (30%) in RPBE. These are too few for a pass."], "members": [{"member": "none", "rev-vdW-DF2": -1.05, "r²SCAN+rVV10": -1.38, "optB88-vdW": -1.09, "RPBE": 0.24}, {"member": "H*, 4 in the cell, or 2.5 a nm²", "note": "Its own record lists doubts.", "rev-vdW-DF2": -1.16, "r²SCAN+rVV10": -1.49, "optB88-vdW": -1.2, "RPBE": 0.17}, {"member": "CH3*, 6 in the cell, or 3.8 a nm²", "note": "Its own record lists doubts.", "rev-vdW-DF2": -0.92, "r²SCAN+rVV10": -1.24, "optB88-vdW": -0.99, "RPBE": 0.66}, {"member": "N(CH3)2*, 6 in the cell, or 3.8 a nm²", "note": "Its own record lists doubts.", "rev-vdW-DF2": -0.25, "r²SCAN+rVV10": -0.71, "optB88-vdW": -0.36, "RPBE": 1.97}, {"member": "Cl*, 9 in the cell, or 5.7 a nm²", "note": "Its own record lists doubts.", "rev-vdW-DF2": 1.42, "r²SCAN+rVV10": 1.4, "optB88-vdW": 1.31, "RPBE": 3.52}, {"member": "I*, 9 in the cell, or 5.7 a nm²", "note": "Its own record lists doubts. ", "rev-vdW-DF2": 1.3, "r²SCAN+rVV10": 1.27, "optB88-vdW": 1.21, "RPBE": 3.7}, {"member": "Si*, 25 in the cell, or 15.8 a nm²", "note": "Its own record lists doubts.", "rev-vdW-DF2": -0.45, "r²SCAN+rVV10": -0.5, "optB88-vdW": -0.65, "RPBE": 0.83}, {"member": "Pt*, 28 in the cell, or 17.7 a nm²", "note": "Its own record lists doubts.", "rev-vdW-DF2": -1.99, "r²SCAN+rVV10": -2.28, "optB88-vdW": -1.99, "RPBE": -0.25}], "agreement": {"margin": 0.05, "all methods but RPBE": {"on_each_member's_sign": {"agree": 8, "disagree": 0}, "on_each_pair's_order": {"agree": 27, "disagree": 1}}, "all methods": {"on_each_member's_sign": {"agree": 3, "disagree": 5}, "on_each_pair's_order": {"agree": 26, "disagree": 2}}, "r²SCAN+rVV10 against rev-vdW-DF2": {"on_each_member's_sign": {"agree": 8, "disagree": 0}, "on_each_pair's_order": {"agree": 27, "disagree": 1}, "mean_difference": -0.229, "mean_absolute_difference_as_percent_of_the_mean_size": 21.4, "mean_absolute_difference_in_changes_between_members_as_percent_of_their_mean_size": 14.0}, "optB88-vdW against rev-vdW-DF2": {"on_each_member's_sign": {"agree": 8, "disagree": 0}, "on_each_pair's_order": {"agree": 28, "disagree": 0}, "mean_difference": -0.0825, "mean_absolute_difference_as_percent_of_the_mean_size": 7.7, "mean_absolute_difference_in_changes_between_members_as_percent_of_their_mean_size": 5.1}, "RPBE against rev-vdW-DF2": {"on_each_member's_sign": {"agree": 3, "disagree": 5}, "on_each_pair's_order": {"agree": 27, "disagree": 1}, "mean_difference": 1.74, "mean_absolute_difference_as_percent_of_the_mean_size": 163.2, "mean_absolute_difference_in_changes_between_members_as_percent_of_their_mean_size": 38.3}}}]}